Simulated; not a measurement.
{"formula": "NiCu4Au", "space_group": "C2/m", "property": "orbital make-up of the electronic states", "method": {"name": "r²SCAN, with Löwdin's projections of the states", "program": "our DFT code", "known_error": "In our tests on 61 crystals, our DFT code and VASP agreed within 0.05 eV on a centre and 1 point on a share nine times in ten, but another choice of orbitals often changes a share by 10 to 60% of itself, and typically moves a centre by 0.1 eV, or by 0.3 for an early metal's d and 0.7 for a metal's p."}, "notes": ["Our DFT code projects the states on free atoms' orbitals, made orthogonal by Löwdin's method, and our own script averages over energy, so counts and shares are approximate.", "A shell's centre is the mean energy of the middle 80% of its filled states, over all its element's atoms, and its marks are the means around their 10% and 90% points. Its count includes its share of the bonds, so a formally empty shell has one too.", "Energies are from the Fermi level, and states are counted down to −12 eV. A shell may have gaps between its marks, so its centre is a mean and needn't be a level. Weight in a distant band can pull a mark far out, and the centre too.", "Densities of states are of both spins, and are converged to about 5%, except beside narrow peaks and in dips. Those at the Fermi level are averaged over about 0.1 eV, so beside a steep edge they take in its tail.", "These states are calculated without spin–orbit coupling, which would split Au 5d."], "caution": "Some of these results are doubtful; see the notes after them.", "values": {"filled_shells": {"Ni 3d": {"electrons_per_atom": 9.0, "centre_eV": -1.23, "lower_mark_eV": -3.4, "upper_mark_eV": -0.5}, "Cu 3d": {"electrons_per_atom": 9.8, "centre_eV": -2.76, "lower_mark_eV": -4.4, "upper_mark_eV": -1.5}, "Au 5d": {"electrons_per_atom": 9.7, "centre_eV": -5.17, "lower_mark_eV": -6.3, "upper_mark_eV": -2.2}}, "states_at_the_fermi_level_per_eV_per_atom": 0.39, "mean_states_per_eV_per_atom_in_ranges_from_the_fermi_level": {"−1.5 to 0 eV": 1.25, "−0.3 to 0 eV": 0.46, "0 to 0.3 eV": 0.33, "0 to 1.5 eV": 0.29}, "shares_at_the_fermi_level_percent": {"Ni 3d": 32, "Cu 3d": 22, "Au 5d": 4, "the rest": 42}, "states_at_the_fermi_level_per_eV_per_atom_of_its_element": {"Ni 3d": 0.74, "Cu 3d": 0.13, "Au 5d": 0.097}}, "structure": {"cell": {"a": 8.154, "b": 3.617, "c": 5.27, "beta": 107.96}, "sites": [["Ni", "2a", 0, 0, 0], ["Cu", "4i", 0.3283, 0, 0.1536], ["Cu", "4i", 0.3362, 0, 0.6844], ["Au", "2c", 0, 0, 0.5]], "relaxed_in": "r²SCAN", "starting_structure": "a calculated one from the Alexandria database"}, "ground_state": {"method": "r²SCAN", "program": "our DFT code", "energy_above_hull_meV_per_atom": 40, "magnetic_order": "none"}, "notes_on_the_results": {"notes": ["Within 1.5 eV of the Fermi level the density of states, per eV and atom and averaged over about 0.1 eV, is highest (2.62) at −0.75 eV. It stays above half of that from −1.13 to −0.53 eV. Within 1.5 eV of the Fermi level it is lowest (0.25) at +0.90 eV.", "The rest of the states lies in shells that aren't named, such as most elements' outer s, or in no orbital, as between the atoms. At the Fermi level it is so large that the named shells are a poor description. Most metals' empty p shells aren't projected on, so their neighbours' counts and shares take in part of that weight."]}, "run_times": {"this_property": ["Our DFT code, r²SCAN single point with density of states (6 atoms, 847 k-points, 5,200-point k-mesh for the density of states): 33 s on 16 vCPUs (AMD EPYC)."]}}